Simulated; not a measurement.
{"formula": "Zr4Co3Si", "space_group": "Pm", "property": "orbital make-up of the electronic states", "method": {"name": "r²SCAN, with Löwdin's projections of the states", "program": "our DFT code", "known_error": "In our tests on 61 crystals, our DFT code and VASP agreed within 0.05 eV on a centre and 1 point on a share nine times in ten, but another choice of orbitals often changes a share by 10 to 60% of itself, and typically moves a centre by 0.1 eV, or by 0.3 for an early metal's d and 0.7 for a metal's p."}, "notes": ["Our DFT code projects the states on free atoms' orbitals, made orthogonal by Löwdin's method, and our own script averages over energy, so counts and shares are approximate.", "A shell's centre is the mean energy of the middle 80% of its filled states, over all its element's atoms, and its marks are the means around their 10% and 90% points. Its count includes its share of the bonds, so a formally empty shell has one too.", "Energies are from the Fermi level, and states are counted down to −12 eV, or −17 for Zr 4d and Si 3p. A shell may have gaps between its marks, so its centre is a mean and needn't be a level. Weight in a distant band can pull a mark far out, and the centre too.", "Densities of states are of both spins, and are converged to about 5%, except beside narrow peaks and in dips. Those at the Fermi level are averaged over about 0.1 eV, so beside a steep edge they take in its tail.", "The rest of the states lies in shells that aren't named, such as most elements' outer s, or in no orbital, as between the atoms. Most metals' empty p shells aren't projected on, so their neighbours' counts and shares take in part of that weight.", "The remaining notes are on the crystal's structure and ground state.", "r²SCAN puts the magnetic metals Cr, Fe and Co too low in energy beside many of their compounds, so one that has been made can seem unstable, most of all where that element is among its competing phases.", "r²SCAN can give a metal moments that are too large, or that the real one lacks, and can choose the wrong order."], "caution": "The crystal's structure or ground state is in some doubt; see the notes after the results.", "structure": {"cell": {"a": 5.359, "b": 4.039, "c": 6.235, "beta": 89.18}, "sites": [["Zr", "1a", 0, 0, 0], ["Zr", "1a", 0.2412, 0, 0.5267], ["Zr", "1b", 0.4942, 0.5, 0.1652], ["Zr", "1b", 0.7087, 0.5, 0.6749], ["Co", "1a", 0.517, 0, 0.8998], ["Co", "1a", 0.7362, 0, 0.3772], ["Co", "1b", 0.2083, 0.5, 0.791], ["Si", "1b", -0.0029, 0.5, 0.305]], "relaxed_in": "r²SCAN", "starting_structure": "a calculated one from the Open Quantum Materials Database"}, "values": {"filled_shells": {"Zr 4d": {"electrons_per_atom": 3.1, "centre_eV": -2.07, "lower_mark_eV": -4.2, "upper_mark_eV": -0.4}, "Co 3d": {"electrons_per_atom": 7.9, "centre_eV": -1.94, "lower_mark_eV": -3.2, "upper_mark_eV": -0.7}, "Si 3p": {"electrons_per_atom": 3.1, "centre_eV": -3.11, "lower_mark_eV": -4.9, "upper_mark_eV": -0.8}}, "states_at_the_fermi_level_per_eV_per_atom": 0.58, "mean_states_per_eV_per_atom_in_ranges_from_the_fermi_level": {"−1.5 to 0 eV": 1.23, "−0.3 to 0 eV": 0.72, "0 to 0.3 eV": 0.54, "0 to 1.5 eV": 0.83}, "shares_at_the_fermi_level_percent": {"Zr 4d": 48, "Co 3d": 30, "Si 3p": 6, "the rest": 16}, "states_at_the_fermi_level_per_eV_per_atom_of_its_element": {"Zr 4d": 0.56, "Co 3d": 0.47, "Si 3p": 0.27}}, "ground_state": {"method": "r²SCAN", "program": "our DFT code", "energy_above_hull_meV_per_atom": 136, "magnetic_order": "ferrimagnetic", "kind_of_order_is_decided_in_this_method": false}, "notes_on_the_results": {"notes": ["Within 1.5 eV of the Fermi level the density of states, per eV and atom and averaged over about 0.1 eV, is highest (1.79) at the lower end of that range. Within 1.5 eV of the Fermi level it is lowest (0.53) at +0.20 eV.", "The remaining notes are on the crystal's structure and ground state.", "The magnetic order is undecided, since the lowest states are too close to rank with confidence."]}, "run_times": {"this_property": ["Our DFT code, r²SCAN single point with density of states (8 atoms, 378 k-points, 2,112-point k-mesh for the density of states, spin-polarised): 2.5 min on 16 vCPUs (AMD EPYC)."]}}